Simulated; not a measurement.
{"compound": "Ga(C8H20N3)H2", "formula": "C8H22GaN3", "g_per_mol": 230.0, "ligands_with_charges_guessed_from_their_bond_lengths": {"C8H20N3": "CN(C)CC[N-]CCN(C)C, bound by 3 N", "H": "[H-], bound by 1 H"}, "crystal": "The start is a measured structure (at 173 K, Wayne Gladfelter et al., 2005, doi:10.1039/b503705k; COD 7100049). As it's used here, it's in Pbcn and is made of molecules, with 4 C8H22GaN3 in a primitive cell.", "method": "Plane-wave PAW DFT in VASP 6.6.1, at 520 eV, without spin–orbit coupling. rev-vdW-DF2 relaxed the crystal, with its cell and in its starting symmetry unless a mode at Γ proved clearly unstable, and the free molecule. r²SCAN-D4, r²SCAN+rVV10 and, in all but the dearest crystals, PBE0-D4 are single points on those structures. The compound is taken to stay this crystal and to evaporate whole: melting, other crystal forms, the loss of a ligand and decomposition weren't calculated, so a value doesn't show that it can be sublimed. Each molecule is in a cube that keeps it over 9 Å from its images, with a dipole correction. The crystal's k-mesh is 2×2×2 for its energies, in a primitive cell of 9.4×10.9×11.6 Å, and repeats over at least 10.5 Å for its relaxation. PBE0's exact exchange is cut off at 7 Å in both phases. No larger or smaller molecule was tried in the vapour. Its vibrations weren't calculated, so it has no vapour pressure, and the crystal's stability is untested.", "known_errors": ["In a check against measurements, rev-vdW-DF2 met our marks for enthalpies and temperatures, but missed our mark for changes between like compounds. They're mostly halides, carbonyls, cyclopentadienyls and β-diketonates, with no amide or alkoxide. Some vibrations, single points and gases' shapes were redone after its first scores.", "On 69 measured crystals the enthalpy's mean error was 13% in rev-vdW-DF2, 13% in r²SCAN-D4, 19% in r²SCAN+rVV10 and 11% in PBE0-D4, with biases of +8%, +3%, +17% and +3%. Part of that is the measurements', as two of one compound differ by 13% on average, in the 39 that have several. In rev-vdW-DF2 the change between 92 like pairs was off by 14 kJ/mol (81% of its mean size), with the right sign in 40 of the 53 changes of 10 kJ/mol or more.", "On 29, the kelvins at which a measured pressure is reached were off by 8%, 12%, 8% and 12%, in that order of methods, and the pressures by a mean 1.0, 1.6, 1.0 and 1.7 powers of ten. For the 16 metal-organics, hypothetical packings included, log10 of the calculated pressure over the measured one averaged +1.2, +1.9, +0.1 and +2.4, and 9 M(acac)3's entropies of sublimation were 12 to 20% too high, which r²SCAN+rVV10's high enthalpies offset.", "Hypothetical packings were off by 24% in 25 enthalpies and 15% in 6 temperatures, in rev-vdW-DF2. The worst temperature, ZrBr4's, was off by -44%.", "A second DFT program, our DFT code, repeated 44 early crystals' static energies on the same structures. It differed by a mean 1.5% in r²SCAN+rVV10, but was always lower in rev-vdW-DF2: by 4 to 7% for compounds with carbon, and by up to 18% for halides.", "In small crystals, 680 eV (six tested) or finer grids (five) moved the static energies by 0.6% at most. Another 3 Å on the least vacuum and the mesh's least repeat (eleven) moved them by up to 0.3%, or 2% in SbI3. A larger cell for the vibrations moved six crystals' entropies by up to 1.6%, and their lowest optical modes by up to 7%, but in 39 whose first cell had forces of over 0.04 eV/Å it moved the entropy by up to 6%, and in 17 of those a low mode by 10 to 58%. ", "For a random 30 early molecules of over 35 atoms, a longer search of the gas's shapes, from another seed, gained at most 0.6 kJ/mol (0.3% of the static energy). "], "spin": {"net_unpaired_electrons": "0", "about": "No other spin of the crystal's own molecule was calculated."}, "sublimation": [{"change": "Ga(C8H20N3)H2, crystal → Ga(C8H20N3)H2, gas", "static_energy_kJ_per_mol": {"rev-vdW-DF2": 88.8, "r²SCAN-D4": 82.2, "r²SCAN+rVV10": 90.7, "PBE0-D4": 81.2, "range": "9.5 kJ/mol, 11% of their mean size"}, "enthalpy_at_298_K_kJ_per_mol_guessed_as_2RT_less": {"rev-vdW-DF2": 83.9, "r²SCAN-D4": 77.3, "r²SCAN+rVV10": 85.7, "PBE0-D4": 76.2, "range": "9.5 kJ/mol, 12% of their mean size"}}], "parts_of_the_first_static_energy_kJ_per_mol": {"parting_the_rigid_molecules_in_rev-vdW-DF2": 89.9, "their_relaxing_in_the_gas_in_rev-vdW-DF2": -1.1, "the_D4_term_of_r²SCAN-D4": 51.2, "the_D4_term_of_PBE0-D4": 80.1}, "in_rev-vdW-DF2": {"mean_bonds_Å": {"measured": {"Ga–N": 2.146}, "relaxed_crystal": {"Ga–N": 2.177}, "gas": {"Ga–N": 2.178}}, "crystal": {"density_g_per_cm3": 1.293, "short_contacts_between_molecules_Å": {"H···H": 2.12, "C···H": 2.86, "C···C": 3.51}, "space_group": "Pbcn", "hall_symbol": "-P 2n 2ab", "cell_Å_and_degrees": [10.859, 11.593, 9.387, 90.0, 90.0, 90.0], "fractional_sites": "Ga 0.0000 0.6701 0.7500; N 0.0000 0.8351 0.7500; N 0.1217 0.7107 0.5546; C 0.0873 0.9000 0.6691; C 0.2130 0.6212 0.5219; C 0.0435 0.7337 0.4303; C 0.1823 0.8172 0.6055; H 0.1380 0.9642 0.7359; H 0.0429 0.9521 0.5825; H 0.2643 0.6000 0.6195; H 0.2788 0.6500 0.4387; H 0.1655 0.5432 0.4836; H 0.0982 0.7702 0.3411; H 0.0004 0.6526 0.3951; H 0.9707 0.7952 0.4593; H 0.2358 0.8581 0.5185; H 0.2476 0.7907 0.6895; H 0.1050 0.6020 0.8327"}, "gas": {"Ga(C8H20N3)H2": {"search": "The learned potential OrbMol-v2 relaxed 16 shaken starts, with any groups turned, and no other isomer tried. DFT relaxed the shape that it has in the crystal's start, and the potential's lowest. They ended within 0.3 kJ/mol.", "ligand_atoms_at_bonding_distance": "Ga has 2 H and 3 N", "dipole_D": 0.43, "structure_Å": "Ga -0.391 -0.563 -0.222; N 0.650 0.935 0.369; N -1.438 1.182 -1.309; N 1.155 -1.590 1.148; C 0.557 2.209 -0.272; C 1.554 0.827 1.471; C -2.079 0.785 -2.564; C -2.405 1.804 -0.397; C 0.660 -2.826 1.757; C 2.384 -1.834 0.385; C -0.271 2.054 -1.550; C 1.334 -0.525 2.154; H 1.553 2.617 -0.568; H 0.105 2.995 0.386; H 1.392 1.619 2.241; H 2.626 0.935 1.166; H -1.347 0.268 -3.199; H -2.484 1.659 -3.112; H -2.905 0.091 -2.348; H -2.810 2.746 -0.820; H -3.233 1.104 -0.218; H -1.920 2.017 0.565; H 0.483 -3.575 0.972; H -0.292 -2.625 2.268; H 1.385 -3.241 2.487; H 2.190 -2.603 -0.375; H 2.688 -0.912 -0.128; H 3.208 -2.174 1.046; H -0.590 3.040 -1.947; H 0.341 1.554 -2.318; H 2.168 -0.769 2.844; H 0.401 -0.486 2.740; H 0.028 -1.315 -1.552; H -1.646 -1.014 0.632"}}}, "run_times": ["r²SCAN single point on a molecule, to choose its spin, in VASP (34 atoms): 62 s on 16 vCPUs (Intel Xeon).", "rev-vdW-DF2 relaxation of a crystal and its cell in VASP (136 atoms): 686 s on 16 vCPUs (Intel Xeon).", "single points on a crystal, up to r²SCAN+rVV10, in VASP (136 atoms): 276 s on 16 vCPUs (AMD EPYC).", "single points on a crystal, up to PBE0, in VASP (136 atoms): 2,313 s on 16 vCPUs (AMD EPYC).", "rev-vdW-DF2 single point on a molecule in its crystal's shape, in VASP (34 atoms): 125 s on 16 vCPUs (Intel Xeon).", "a search of a molecule's shapes, with the learned potential OrbMol-v2 (34 atoms): 17 s on 8 vCPUs (Intel Xeon).", "rev-vdW-DF2 relaxation of a molecule in VASP, 2 runs (34 atoms): 250 to 274 s each on 16 vCPUs (AMD EPYC, Intel Xeon).", "single points on a molecule, up to r²SCAN+rVV10, in VASP (34 atoms): 334 s on 16 vCPUs (AMD EPYC).", "single points on a molecule, up to PBE0, in VASP (34 atoms): 224 s on 16 vCPUs (AMD EPYC)."]}